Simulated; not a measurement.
{"formula": "Tl3Ge2Br7", "space_group": "I4/mmm", "property": "spin–orbit splittings at the band edges", "method": {"name": "r²SCAN with spin–orbit coupling", "program": "dft", "known_error": "In our tests on 11 semiconductors with no atom heavier than tellurium, r²SCAN's split-off energies were typically 5% under the measured ones (in Carrier and Wei, arXiv:cond-mat/0403409), while its gaps are usually too narrow, and its spin splittings have had only one test against measurement (Sakano et al., arXiv:1205.3005)."}, "notes": ["The bands, and so the gap, were made self-consistent with spin–orbit coupling, with no atom moved.", "The crystal has an inversion, which with time reversal keeps every level twofold, so no band's spins are split.", "Coordinates of k are in the reciprocal axes of the conventional cell.", "The remaining notes are on the crystal's structure and ground state.", "Without spin–orbit coupling, the gap in r²SCAN+rVV10 of a halide of Tl or Pb is typically about 10% too narrow."], "structure": {"cell": {"a": 5.398, "c": 26.957}, "sites": [["Tl", "2a", 0, 0, 0], ["Tl", "4e", 0, 0, 0.1792], ["Ge", "4e", 0, 0, 0.3967], ["Br", "2b", 0, 0, 0.5], ["Br", "4e", 0, 0, 0.2969], ["Br", "8g", 0, 0.5, 0.0979]], "relaxed_in": "r²SCAN+rVV10", "starting_structure": "a calculated one from the Alexandria database"}, "values": {"r²SCAN_gap_without_the_coupling_eV": 0.97, "r²SCAN_gap_with_the_coupling_eV": 0.9, "valence_top_at": "zone-boundary point k = (0.5, 0.5, 0.5)", "conduction_bottom_at": "zone-boundary point k = (0.5, 0.5, 0.5)", "valence_spin_splitting_meV": 0, "valence_spin_splitting_coefficient_α_eV_Å": 0, "conduction_spin_splitting_meV": 0, "conduction_spin_splitting_coefficient_α_eV_Å": 0}, "ground_state": {"method": "r²SCAN+rVV10", "program": "dft", "energy_above_hull_meV_per_atom": 53, "magnetic_order": "none"}, "notes_on_the_results": {"notes": ["Without the coupling, neither edge is a threefold level that lies clear of the other bands, so no split-off energy is given."]}, "run_times": {"this_property": ["r²SCAN single point, 2 runs (12 atoms): 7 s (25 k-points) and 15 s (100 k-points) on 4 vCPUs (Intel Xeon).", "r²SCAN single point with band energies (12 atoms, 64 k-points, bands at 51 k-points): 11 s on 16 vCPUs (AMD EPYC).", "r²SCAN single point with band energies (12 atoms, 64 k-points, bands at 9 k-points): 20 s on 4 vCPUs (AMD EPYC).", "r²SCAN+SOC single point with band energies (12 atoms, 49 k-points, with a search for the band edges): 2.3 min on 16 vCPUs (AMD EPYC).", "Together these used 43 vCPU-minutes."]}}